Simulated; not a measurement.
{"formula": "La5Mo4O16", "space_group": "P1", "property": "dielectric response", "method": {"name": "r²SCAN+U (U = 2.7 eV on Mo) finite displacements for the vibrations and the Born charges, by forces and Berry phases, and PBEsol+U (U = 4.38 eV on Mo) perturbation theory for the electronic permittivity, at 0 K, in its magnetic order", "program": "dft", "known_error": "In our tests on magnetic insulators, nearly all with a U, PBEsol's electronic permittivity on its own structures was typically 17% above the measured one (17 crystals, whose mean errors ran from 5 to 40%), and in CrN, where it stood in as it does here, both permittivities were about 35% above those of one measured film, but no tested crystal had a moment on a 4d or 5d metal."}, "notes": ["The indices and the reflectance, at normal incidence, hold well below the gap and above the vibrations, and the polarisability is by Clausius and Mossotti's relation. A single permittivity is a mean over directions, and the single index and the reflectance follow from the mean electronic permittivity. The principal indices are listed lowest first, and the birefringence is their spread.", "Tensors have x along a and y in the plane of a and b, and a Born tensor is that of the atom at its site's listed position, with a row for each direction of the field. An element's sites are numbered in the structure's order.", "The listed frequencies are harmonic, at Γ and transverse, with each degenerate set given once. Stability away from Γ wasn't calculated.", "The static permittivity is for a cell that keeps its shape, so it leaves out any part from a piezoelectric strain.", "The remaining notes are on the crystal's structure and ground state.", "A U works against bonds between atoms of Mo or W, and favours moments in their place. There are such bonds in this crystal, whose energy above the hull may therefore be much too high, unless the competing phases have them too.", "The gap in r²SCAN+U may be too narrow, but a U on Mo or W can also open a gap in a crystal that is really a metal.", "r²SCAN+U can choose the wrong magnetic order, or give one to a crystal that really has none.", "With a U, an order of the d orbitals can distort a crystal far more than it really does."], "caution": "Some of these results are doubtful; see the notes after them.", "structure": {"cell": {"a": 5.651, "b": 5.66, "c": 10.48, "alpha": 93.53, "beta": 93.95, "gamma": 90.07}, "sites": [["La", "1a", 0, 0, 0], ["La", "1a", 0.0288, 0.5081, 0.724], ["La", "1a", 0.4713, 0.9701, 0.3087], ["La", "1a", 0.5137, 0.0232, 0.7135], ["La", "1a", 0.9593, 0.4819, 0.2972], ["Mo", "1a", 0.4331, 0.4351, 0.1132], ["Mo", "1a", 0.4952, 0.4946, 0.5087], ["Mo", "1a", 0.5557, 0.5557, 0.9021], ["Mo", "1a", 0.9942, 0.9929, 0.5083], ["O", "1a", 0.0701, 0.0762, 0.6816], ["O", "1a", 0.1837, 0.2827, 0.4627], ["O", "1a", 0.2096, 0.2101, 0.1811], ["O", "1a", 0.2219, 0.6846, 0.1478], ["O", "1a", 0.2907, 0.7744, 0.8675], ["O", "1a", 0.2978, 0.8085, 0.5057], ["O", "1a", 0.3038, 0.3085, 0.9426], ["O", "1a", 0.4511, 0.4511, 0.7038], ["O", "1a", 0.5411, 0.5436, 0.3144], ["O", "1a", 0.6822, 0.223, 0.1494], ["O", "1a", 0.6841, 0.6795, 0.07], ["O", "1a", 0.6902, 0.1784, 0.5094], ["O", "1a", 0.7736, 0.2905, 0.8684], ["O", "1a", 0.779, 0.7825, 0.8324], ["O", "1a", 0.8106, 0.7021, 0.5502], ["O", "1a", 0.9199, 0.9158, 0.3329]], "relaxed_in": "r²SCAN+U (U = 2.7 eV on Mo)", "starting_structure": "a calculated one from the Materials Project"}, "values": {"static_permittivity": 27.3, "electronic_permittivity": 5.96, "ionic_permittivity": 21.3, "refractive_index": 2.44, "principal_refractive_indices": [2.361, 2.449, 2.511], "birefringence": 0.15, "reflectance_below_the_gap": 0.175, "electronic_polarisability_Å3_per_formula_unit": 49.6, "static_permittivity_tensor": [[29.5, -1.5, -2.9], [-1.5, 24.5, 0.1], [-2.9, 0.1, 27.8]], "electronic_permittivity_tensor": [[5.88, -0.14, -0.19], [-0.14, 5.82, -0.21], [-0.19, -0.21, 6.17]], "born_charges_e": [{"site": "La1", "mean": 4.63, "tensor": [[5.16, 0.15, 1.03], [0.12, 5.23, 0.96], [0.31, 0.29, 3.49]]}, {"site": "La2", "mean": 4.46, "tensor": [[5.02, -0.26, -0.23], [-0.45, 3.89, -0.07], [-0.27, 0.6, 4.48]]}, {"site": "La3", "mean": 4.48, "tensor": [[3.73, -0.21, 0.03], [-0.04, 4.98, -0.38], [0.59, -0.42, 4.73]]}, {"site": "La4", "mean": 4.46, "tensor": [[3.82, -0.08, 0.1], [-0.02, 4.91, -0.41], [0.72, -0.48, 4.64]]}, {"site": "La5", "mean": 4.49, "tensor": [[5.15, -0.34, -0.16], [-0.67, 3.77, -0.06], [-0.21, 0.54, 4.55]]}, {"site": "Mo1", "mean": 4.92, "tensor": [[5.09, -0.81, 0.01], [-0.7, 4.94, 0], [-0.59, -0.61, 4.72]]}, {"site": "Mo2", "mean": 3.48, "tensor": [[3.33, 0.06, -0.26], [0.26, 3.43, -0.43], [-0.17, -0.35, 3.68]]}, {"site": "Mo3", "mean": 3.9, "tensor": [[4.26, -0.92, 0.44], [-0.83, 4.19, 0.39], [0.26, 0.24, 3.24]]}, {"site": "Mo4", "mean": 6.77, "tensor": [[6.99, 0.4, 0.2], [-0.35, 6.51, 0.16], [0.13, 0.01, 6.82]]}, {"site": "O1", "mean": -2.81, "tensor": [[-2.3, 0.09, -0.42], [0.09, -2.36, -0.62], [-0.6, -0.77, -3.77]]}, {"site": "O2", "mean": -2.74, "tensor": [[-2.85, -1.16, 0.03], [-1.08, -3.33, 0.61], [-0.17, 0.45, -2.04]]}, {"site": "O3", "mean": -2.83, "tensor": [[-2.97, -0.45, 0.18], [-0.44, -2.98, 0.28], [0.72, 0.83, -2.55]]}, {"site": "O4", "mean": -2.55, "tensor": [[-2.8, 1.13, 0.41], [0.8, -2.82, -0.37], [0.81, -0.72, -2.02]]}, {"site": "O5", "mean": -2.6, "tensor": [[-2.93, 0.6, -0.21], [1.13, -2.78, 0.03], [-0.63, 0.45, -2.08]]}, {"site": "O6", "mean": -2.73, "tensor": [[-3.45, 1.22, 0.1], [1.44, -2.77, 0.07], [0.06, 0.02, -1.97]]}, {"site": "O7", "mean": -1.79, "tensor": [[-1.9, -0.8, -0.66], [-0.79, -1.86, -0.59], [-0.32, -0.27, -1.61]]}, {"site": "O8", "mean": -2.73, "tensor": [[-2.05, 0.23, 0.27], [0.22, -2.02, 0.19], [-0.06, -0.16, -4.1]]}, {"site": "O9", "mean": -2.71, "tensor": [[-2.09, 0.23, 0.23], [0.22, -2.01, 0.15], [-0.03, -0.12, -4.02]]}, {"site": "O10", "mean": -2.53, "tensor": [[-2.89, 0.75, -0.44], [1.08, -2.65, 0.36], [-0.78, 0.75, -2.05]]}, {"site": "O11", "mean": -1.79, "tensor": [[-1.8, -0.62, -0.53], [-0.63, -1.75, -0.46], [-0.44, -0.36, -1.82]]}, {"site": "O12", "mean": -2.73, "tensor": [[-3.42, 1.22, 0.01], [1.47, -2.78, 0.03], [-0.01, -0.03, -1.98]]}, {"site": "O13", "mean": -2.62, "tensor": [[-2.89, 1.16, 0.08], [0.63, -2.89, -0.15], [0.52, -0.61, -2.08]]}, {"site": "O14", "mean": -2.9, "tensor": [[-3.09, -0.47, 0.1], [-0.44, -3.1, 0.22], [0.84, 0.97, -2.52]]}, {"site": "O15", "mean": -2.72, "tensor": [[-2.78, -1.26, 0.08], [-1.13, -3.33, 0.6], [-0.15, 0.44, -2.06]]}, {"site": "O16", "mean": -2.81, "tensor": [[-2.35, 0.12, -0.37], [0.13, -2.41, -0.54], [-0.52, -0.69, -3.69]]}], "infrared_active_frequencies_cm-1": [65, 75, 78, 84, 89, 93, 103, 105, 114, 117, 124, 129, 135, 143, 148, 153, 158, 166, 169, 180, 191, 198, 213, 215, 221, 233, 243, 250, 255, 269, 275, 277, 282, 293, 299, 316, 317, 320, 323, 329, 339, 345, 349, 357, 362, 376, 382, 412, 417, 420, 431, 448, 453, 469, 484, 486, 491, 510, 522, 524, 531, 554, 554, 574, 584, 597, 602, 624, 669, 691, 733, 755], "permittivity_that_each_adds": [0.58, 0.14, 0.54, 2.12, 0.05, 0.04, 0.05, 0.96, 0.77, 0.34, 0.15, 1.01, 0.46, 0.2, 1.59, 0.29, 1.42, 0.03, 0.17, 0.17, 0.99, 0.03, 0.1, 0.28, 0.48, 0.76, 0.72, 0.1, 0.11, 0.03, 0.13, 0.82, 0.34, 0.09, 0.37, 0.48, 0.36, 0.26, 0.06, 0.01, 0.55, 0.21, 0.08, 0.23, 0.03, 0.28, 0.06, 0.11, 0.02, 0.12, 0.06, 0.03, 0.01, 0.05, 0.14, 0.01, 0.3, 0.01, 0.14, 0.07, 0.02, 0.1, 0.18, 0.26, 0.21, 0.19, 0.01, 0.18, 0.0, 0.01, 0.0, 0.0], "other_optical_frequencies_cm-1": [], "highest_polar_longitudinal_frequency_cm-1": 755}, "ground_state": {"method": "r²SCAN+U", "program": "dft", "energy_above_hull_meV_per_atom": 19, "magnetic_order": "ferrimagnetic"}, "notes_on_the_results": {"notes": ["Those differ slightly, which adds to the error of any difference between the runs, and can by itself fail a check.", "Perturbation theory here doesn't take r²SCAN with spin, so the electronic permittivity is PBEsol+U's, on the same structure. HSE06 gave no electronic permittivity. The response to a field didn't converge with the k-points of our usual mesh, and no finer one was run. So PBEsol stood in for HSE06, with a U of 4.38 eV on Mo. In our tests PBEsol+U's value was 8 to 34% above HSE06's in seven magnets, and 81% in one with a narrow gap, so it doesn't compare well with another crystal's in HSE06.", "Of the 21.3 that the ions add to the mean permittivity, 2.12 comes from the vibration at 84 cm⁻¹ (kinetic energy 56% La, 23% Mo and 21% O). The lowest vibration that adds 0.1 or more is at 65 cm⁻¹ (75% La, 13% Mo and 12% O), and adds 0.58. The polar vibrations' mean frequency, weighted by what each adds and taken over inverse squares, is 137 cm⁻¹.", "The lowest optical vibration's kinetic energy is 75% La, 13% Mo and 12% O, and the highest one's 100% O.", "With so narrow a gap the electronic permittivity can be far off.", "For comparison, the crystal was relaxed again and calculated wholly in PBEsol, with a U of 4.38 eV on Mo. Its volume there is 2.0% smaller. Its gap on the k-mesh is then 1.28 eV. That gives a mean electronic permittivity of 6.02 and a static one of 27.0, with the lowest vibration at 63 cm⁻¹. That relaxation, and any run in PBEsol with phonons or Berry phases, count in this record's times, but not in its values.", "A separate calculation in HSE06, on the structure that is given, and free to go on to a finer k-mesh, gave a mean electronic permittivity of 5.46.", "The remaining notes are on the crystal's structure and ground state.", "The crystal's relaxation began in space group P-1 with 25 atoms in the primitive cell, and didn't keep that symmetry."]}, "run_times": {"this_property": ["r²SCAN+U finite-difference Γ-point phonons with their ground state (25 atoms, 50 k-points, spin-polarised): 54 min on 16 vCPUs (AMD EPYC).", "r²SCAN+U single point with Berry-phase polarisation, 151 runs (25 atoms, 75 k-points, spin-polarised): 34 to 65 s each on 16 vCPUs (AMD EPYC), summing to 2.1 h.", "HSE06 single point (25 atoms, 16 k-points, spin-polarised): 9.2 min on 16 vCPUs (AMD EPYC).", "HSE06 DFPT permittivity and Born charges with their ground state (25 atoms, 16 k-points, spin-polarised): 40 min on 32 vCPUs (AMD EPYC).", "PBEsol+U single point, 6 runs (spin-polarised): from 18 s (50 atoms, 16 k-points) to 2.5 min (50 atoms, 72 k-points) on 16 vCPUs (AMD EPYC), summing to 7.2 min.", "PBEsol+U search for the lowest filling of the orbitals (50 atoms, 8 k-points, spin-polarised, light settings): 6.5 min on 16 vCPUs (AMD EPYC).", "PBEsol+U single point with band energies, 5 runs (25 atoms, spin-polarised): from 67 s (128 k-points, bands at 30 k-points) to 1.7 min (128 k-points, bands at 139 k-points) on 16 vCPUs (AMD EPYC), summing to 7.0 min.", "PBEsol+U DFPT permittivity and Born charges with their ground state (25 atoms, 16 k-points, spin-polarised): 3.8 min on 16 vCPUs (AMD EPYC).", "PBEsol+U DFPT permittivity and Born charges with their ground state (25 atoms, 50 k-points, further k-points of its own for the field's response, spin-polarised): 2.9 min on 16 vCPUs (AMD EPYC).", "PBEsol+U relaxation (50 atoms, 16 k-points, spin-polarised, 9 steps): 1.9 min on 16 vCPUs (AMD EPYC).", "PBEsol+U DFPT Γ-point phonons, permittivity and Born charges with their ground state (25 atoms, 50 k-points, further k-points of its own for the field's response, spin-polarised): 6.5 min on 16 vCPUs (AMD EPYC).", "Together these used 82 vCPU-hours."]}}